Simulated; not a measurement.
{"material": "amorphous SiO₂/largely crystalline HfO₂ with an oxide layer of 50% Ca and 50% Po", "family": "dipole layers between amorphous silica and largely crystalline hafnia", "design": {"dopant": "Ca", "codopant": "Po", "share": 50}, "added_cations_1e14_per_cm2": {"Ca": 3.63, "Po": 3.63}, "method": "Learned potentials made this structure. NEP89 quenched the two films, and PET-MAD relaxed them, and then, with every mass set to 25 u, melted the middle of the stack at 5000 K, held it at 3200 K for 4.5 ps, cooled it to 1400 K in 9 ps and then to 100 K, and relaxed it. r²SCAN at 500 eV (PAW, Γ point, dipole correction) then relaxed it for up to 12 steps, towards 0.12 eV/Å. Atoms tagged 0 stayed where the potentials put them, and those tagged 2 moved as one body. The undoped stacks' and crystalline oxides' values were calculated beforehand in the DFT code, with the same PAW files. A threshold shift is the vacuum step of a blank, which is the same stack with a layer of HfO₂, less this stack's.", "check_against_measurements": "This method missed its check: for six elements, differences between mean shifts were 0.32 V off, where 0.25 was allowed and predicting no change gives 0.44. That supports a large change's direction, and not its size. The other quantities are unchecked. No measured shift was compared for Ca. No measured shift was compared for Po.", "limits": "There is no silicon channel, gate metal or fixed charge, and the layer was put at the interface by hand. The potentials have no explicit long-range electrostatics. PET-MAD's energies favour large dipoles more than r²SCAN's do, so it probably exaggerates differences between layers. The slab's free faces can set its gap. The melt's height is fixed by an assumed volume for each oxide, which the added thickness mostly repeats.", "note": "This is one small glass. Its step scatters from glass to glass by 0.6 to 1.2 V, depending on the layer, so only the mean of many is a prediction. A state's shares are as the DFT code divides it among the atoms, and another division would give other shares.", "zero_of_the_shifts": "The blank only adds HfO₂ to HfO₂, which should shift nothing, yet its vacuum step lies 0.26 ± 0.05 V from that of the stack with no layer, for an unknown cause. So the zero of these shifts is unsure by about that much, and those from the blank were mostly more negative than the measured ones.", "threshold_shift_of_all_cells_V": {"mean": -0.968, "standard_error": 0.074, "cells": 127, "mean_from_the_stack_with_no_layer": -0.707}, "r2SCAN": {"vacuum_step_hafnia_less_silica_eV": -0.509, "slab_gap_eV": 2.749, "highest_filled_state_shares": {"O": 0.95, "Si": 0.0, "Hf": 0.05, "Ca": 0.0, "Po": 0.0}, "lowest_empty_state_shares": {"O": 0.47, "Si": 0.01, "Hf": 0.01, "Ca": 0.0, "Po": 0.51}, "threshold_shift_V": -0.842, "largest_force_left_eV_per_angstrom": 1.068, "dopants": {"Ca": {"effective_coordination_number": 4.44, "oxygen_bond_angstrom": 2.34, "share_of_its_oxygens_on_Si": 0.44, "share_of_its_oxygens_on_Hf": 0.62}, "Po": {"effective_coordination_number": 3.29, "oxygen_bond_angstrom": 2.056, "share_of_its_oxygens_on_Si": 0.33, "share_of_its_oxygens_on_Hf": 0.5}}, "Si_O_Si_bridges": 42, "oxygens_on_one_Si": 12, "O_O_bonds": 0}, "structure_from_the_learned_potentials": {"cell_angstrom": [10.5, 10.5, 29.0], "elements": "O O O O Si O O Si O Si O Si O O O O O Si Si O O Si Si Si O Si O O O Si O O O Si Si O O O Si O Si O O Si O Si O O Si O O O O O Si O O O O O O Si O Si Si O O O Si O O Si O O Hf O O O O O Hf O Hf Hf O O O Hf Hf O Hf Hf O O Hf Hf O O O O O O O O O Hf O O Hf Hf O O O O O O O Hf O O O Hf Hf Hf O Hf Hf O O O Hf O O O Hf O O O Hf O Hf O Hf O Ca Ca O O Ca O O O O O O O O Po O O Ca Po Po Po", "tags": "11101010110011101010101001111111010100000111000000000001100111001111000111221212221211212222211111112212122121221211212111211122221221122111212211111111111111111111", "positions_angstrom": [[2.795, 5.229, 11.527], [7.869, 8.296, 9.816], [1.097, 2.821, 12.862], [5.884, 2.443, 5.637], [2.007, 1.86, 11.975], [0.564, 1.267, 5.552], [7.82, 2.105, 12.348], [8.22, 1.629, 8.437], [8.943, 5.946, 9.264], [4.057, 5.553, 10.574], [4.979, 0.571, 7.402], [3.121, 4.092, 7.82], [5.838, 3.244, 13.418], [0.011, 8.921, 9.912], [1.367, 6.888, 12.866], [8.508, 2.124, 5.397], [8.806, 9.718, 11.826], [9.2, 8.319, 6.014], [1.35, 8.281, 9.195], [8.0, 7.351, 5.408], [5.392, 0.514, 10.157], [5.835, 0.018, 8.655], [7.714, 5.123, 16.205], [1.862, 1.843, 8.914], [3.276, 1.653, 5.768], [4.164, 8.096, 9.052], [8.475, 2.108, 9.954], [3.567, 4.893, 9.165], [0.167, 5.019, 11.234], [1.419, 6.066, 11.475], [0.615, 6.989, 15.976], [1.456, 6.881, 10.029], [7.012, 6.582, 7.685], [9.218, 5.591, 10.816], [3.934, 6.487, 6.307], [2.836, 8.983, 9.417], [9.583, 1.3, 7.634], [5.411, 6.386, 5.612], [4.66, 1.943, 6.587], [0.157, 7.94, 5.365], [6.974, 6.236, 6.084], [1.744, 0.387, 12.65], [3.421, 1.902, 9.433], [7.486, 2.935, 10.985], [1.915, 0.639, 7.823], [9.534, 1.0, 6.03], [1.792, 3.168, 7.952], [2.84, 7.321, 5.448], [8.152, 7.243, 8.645], [7.395, 0.229, 8.249], [2.162, 9.77, 5.562], [4.149, 7.168, 7.748], [7.429, 4.682, 5.766], [3.195, 5.057, 6.532], [1.643, 8.293, 5.945], [5.943, 2.841, 10.495], [4.346, 7.161, 10.357], [9.048, 9.944, 5.763], [7.467, 2.858, 7.679], [8.924, 4.57, 15.339], [5.425, 5.134, 11.274], [6.743, 1.895, 13.647], [4.41, 3.12, 7.676], [1.981, 0.748, 6.177], [4.592, 1.909, 10.523], [1.171, 1.744, 10.411], [5.492, 8.962, 8.794], [3.649, 2.059, 11.85], [7.337, 3.072, 6.071], [9.196, 7.953, 7.617], [1.437, 8.235, 7.542], [9.149, 8.541, 10.856], [2.227, 3.452, 17.863], [4.251, 5.832, 19.655], [2.266, 0.512, 23.207], [0.514, 6.911, 23.631], [7.156, 5.801, 19.637], [2.27, 9.759, 21.623], [7.941, 0.489, 18.692], [5.767, 9.766, 21.619], [9.266, 0.513, 23.205], [5.767, 7.239, 21.82], [0.876, 1.998, 17.977], [5.766, 0.516, 23.204], [7.59, 8.621, 19.998], [3.89, 7.182, 16.207], [5.766, 1.989, 21.814], [2.097, 7.129, 14.728], [7.518, 8.353, 22.103], [7.517, 4.471, 23.576], [5.766, 5.766, 23.208], [0.518, 3.098, 22.105], [4.018, 4.47, 23.58], [0.576, 3.556, 19.924], [7.718, 7.253, 18.463], [4.19, 4.594, 15.575], [5.768, 2.074, 18.369], [7.653, 6.724, 16.527], [2.837, 0.94, 18.553], [2.31, 5.133, 15.197], [0.517, 4.468, 23.576], [9.267, 7.234, 21.81], [9.59, 6.099, 18.649], [7.52, 6.913, 23.63], [9.288, 8.602, 17.927], [7.518, 3.103, 22.102], [2.267, 7.232, 21.817], [9.693, 2.966, 17.813], [4.016, 8.351, 22.107], [9.114, 4.26, 19.313], [7.517, 9.721, 23.578], [0.515, 9.718, 23.574], [7.532, 3.228, 20.03], [2.267, 1.982, 21.816], [4.022, 3.252, 19.947], [3.881, 8.748, 19.915], [4.015, 6.911, 23.635], [5.853, 4.277, 19.315], [9.268, 1.985, 21.816], [1.991, 6.204, 18.535], [4.103, 8.932, 13.91], [2.49, 4.566, 19.544], [4.016, 3.102, 22.105], [3.798, 7.341, 18.449], [2.177, 8.642, 17.935], [2.113, 9.835, 19.526], [2.266, 5.762, 23.209], [5.766, 4.517, 21.621], [4.016, 1.662, 23.631], [4.018, 9.72, 23.58], [4.017, 2.317, 17.641], [7.516, 1.663, 23.629], [9.264, 9.762, 21.62], [1.208, 1.448, 16.05], [9.22, 9.86, 19.507], [9.268, 4.511, 21.619], [0.517, 1.66, 23.634], [0.392, 0.549, 19.286], [0.464, 7.422, 17.863], [0.529, 8.526, 19.973], [9.266, 5.764, 23.202], [6.28, 4.918, 15.396], [0.518, 8.348, 22.102], [2.269, 4.51, 21.624], [7.692, 2.034, 17.116], [9.879, 1.019, 12.109], [7.549, 1.641, 14.963], [4.443, 5.729, 13.825], [0.465, 3.825, 14.863], [4.375, 10.24, 16.387], [9.191, 7.044, 11.572], [4.638, 4.413, 17.554], [3.992, 2.628, 15.673], [5.848, 0.547, 13.26], [7.489, 4.311, 17.639], [1.705, 9.15, 15.077], [6.587, 7.879, 13.394], [6.279, 5.334, 13.197], [8.098, 4.436, 11.192], [5.732, 8.136, 17.956], [5.907, 10.321, 19.373], [5.395, 8.581, 15.804], [5.505, 9.197, 12.404], [2.64, 0.346, 14.809]]}, "structure_after_r2SCAN": {"cell_angstrom": [10.5, 10.5, 29.0], "elements": "O O O O Si O O Si O Si O Si O O O O O Si Si O O Si Si Si O Si O O O Si O O O Si Si O O O Si O Si O O Si O Si O O Si O O O O O Si O O O O O O Si O Si Si O O O Si O O Si O O Hf O O O O O Hf O Hf Hf O O O Hf Hf O Hf Hf O O Hf Hf O O O O O O O O O Hf O O Hf Hf O O O O O O O Hf O O O Hf Hf Hf O Hf Hf O O O Hf O O O Hf O O O Hf O Hf O Hf O Ca Ca O O Ca O O O O O O O O Po O O Ca Po Po Po", "tags": "11101010110011101010101001111111010100000111000000000001100111001111000111221212221211212222211111112212122121221211212111211122221221122111212211111111111111111111", "positions_angstrom": [[2.854, 5.072, 11.391], [7.905, 8.273, 9.856], [0.86, 2.631, 12.866], [5.884, 2.443, 5.637], [1.795, 1.715, 11.951], [0.564, 1.267, 5.552], [7.777, 1.966, 12.364], [8.22, 1.629, 8.437], [8.9, 5.909, 9.258], [4.113, 5.546, 10.495], [4.979, 0.571, 7.402], [3.121, 4.092, 7.82], [5.811, 3.091, 13.566], [0.031, 8.809, 9.96], [1.484, 6.792, 12.669], [8.508, 2.124, 5.397], [8.881, 9.63, 11.953], [9.2, 8.319, 6.014], [1.348, 8.24, 9.185], [8.0, 7.351, 5.408], [5.342, 0.521, 10.14], [5.835, 0.018, 8.655], [7.729, 5.016, 15.86], [1.862, 1.843, 8.914], [3.276, 1.653, 5.768], [4.138, 8.105, 9.035], [8.392, 2.105, 9.939], [3.642, 4.947, 9.08], [0.206, 4.939, 11.101], [1.486, 5.944, 11.309], [0.836, 6.516, 15.649], [1.527, 6.77, 9.878], [7.012, 6.582, 7.685], [9.229, 5.512, 10.789], [3.934, 6.487, 6.307], [2.818, 8.988, 9.425], [9.583, 1.3, 7.634], [5.411, 6.386, 5.612], [4.66, 1.943, 6.587], [0.157, 7.94, 5.365], [6.974, 6.236, 6.084], [1.648, 0.246, 12.742], [3.419, 1.981, 9.446], [7.477, 2.855, 11.037], [1.915, 0.639, 7.823], [9.534, 1.0, 6.03], [1.792, 3.168, 7.952], [2.84, 7.321, 5.448], [8.152, 7.243, 8.645], [7.395, 0.229, 8.249], [2.162, 9.77, 5.562], [4.149, 7.168, 7.748], [7.429, 4.682, 5.766], [3.195, 5.057, 6.532], [1.643, 8.293, 5.945], [5.87, 2.807, 10.704], [4.289, 7.188, 10.367], [9.048, 9.944, 5.763], [7.467, 2.858, 7.679], [8.769, 4.356, 14.849], [5.567, 5.23, 11.079], [6.637, 1.698, 13.573], [4.41, 3.12, 7.676], [1.981, 0.748, 6.177], [4.512, 1.881, 10.602], [1.159, 1.619, 10.376], [5.486, 8.959, 8.828], [3.473, 1.913, 11.869], [7.337, 3.072, 6.071], [9.196, 7.953, 7.617], [1.437, 8.235, 7.542], [9.184, 8.494, 10.929], [2.27, 3.243, 17.525], [4.39, 5.57, 19.22], [2.357, 0.296, 22.866], [0.605, 6.695, 23.29], [7.367, 5.528, 19.344], [2.361, 9.543, 21.282], [8.06, 0.246, 18.312], [5.858, 9.55, 21.278], [9.356, 0.297, 22.864], [5.858, 7.023, 21.479], [0.883, 1.839, 17.74], [5.857, 0.3, 22.863], [7.707, 8.399, 19.648], [4.008, 7.14, 15.983], [5.857, 1.773, 21.473], [2.41, 6.903, 14.448], [7.609, 8.137, 21.762], [7.608, 4.254, 23.235], [5.857, 5.549, 22.867], [0.609, 2.882, 21.764], [4.109, 4.254, 23.239], [0.663, 3.304, 19.582], [7.905, 7.008, 18.176], [4.38, 4.134, 15.093], [5.858, 1.855, 18.101], [7.93, 6.587, 16.198], [2.817, 0.735, 18.186], [2.568, 4.883, 14.836], [0.608, 4.252, 23.235], [9.358, 7.018, 21.469], [9.752, 5.894, 18.317], [7.611, 6.697, 23.289], [9.444, 8.395, 17.583], [7.608, 2.887, 21.761], [2.358, 7.015, 21.476], [9.744, 2.855, 17.471], [4.106, 8.135, 21.766], [9.192, 4.098, 19.052], [7.608, 9.504, 23.237], [0.606, 9.502, 23.233], [7.632, 2.996, 19.661], [2.358, 1.765, 21.474], [4.09, 3.041, 19.573], [3.972, 8.556, 19.569], [4.106, 6.695, 23.294], [5.944, 4.047, 18.947], [9.359, 1.768, 21.475], [2.099, 6.034, 18.265], [4.045, 8.693, 13.733], [2.558, 4.352, 19.205], [4.107, 2.886, 21.764], [3.875, 7.148, 18.149], [2.249, 8.453, 17.608], [2.167, 9.632, 19.21], [2.357, 5.546, 22.868], [5.857, 4.301, 21.28], [4.107, 1.445, 23.29], [4.109, 9.504, 23.239], [4.084, 2.069, 17.38], [7.606, 1.447, 23.288], [9.355, 9.546, 21.279], [0.981, 1.104, 15.776], [9.333, 9.64, 19.178], [9.358, 4.295, 21.278], [0.608, 1.444, 23.293], [0.458, 0.388, 19.061], [0.596, 7.197, 17.455], [0.614, 8.325, 19.638], [9.357, 5.548, 22.862], [6.241, 5.122, 15.156], [0.608, 8.132, 21.761], [2.36, 4.294, 21.283], [7.754, 1.881, 16.899], [9.687, 0.677, 13.188], [7.543, 1.203, 14.772], [4.463, 5.787, 13.544], [0.491, 4.045, 14.771], [4.677, 10.028, 16.375], [9.194, 6.945, 11.581], [4.745, 4.075, 17.088], [3.904, 2.207, 15.4], [5.697, 0.393, 13.111], [7.496, 4.184, 17.26], [1.654, 8.839, 14.927], [6.555, 7.8, 13.0], [6.339, 5.579, 12.994], [8.131, 4.353, 11.244], [5.909, 7.835, 17.658], [6.02, 10.104, 19.028], [5.561, 8.386, 15.674], [5.277, 9.134, 12.221], [2.498, 0.091, 14.718]]}, "run_times": ["melt and quench of 2 cells with the learned potential PET-MAD, 64 runs (164 atoms): 1,978 to 8,835 s each on 4 vCPUs (AMD EPYC, Intel Xeon).", "r²SCAN relaxation, 127 runs (164 atoms): 495 to 2,556 s each on 16 vCPUs (AMD EPYC, Intel Xeon).", "HSE06 single point, 4 runs (164 atoms): 1,406 to 2,789 s each on 16 vCPUs (Intel Xeon)."]}